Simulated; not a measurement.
{"reaction": "BiEt3 + H2O → BiEt2(OH) + C2H6", "what": "Exchange of Et in triethylbismuth with H2O, in the gas", "ligands": {"Et": "ethyl", "OH": "hydroxo"}, "about": "Each species is calculated as one uncharged molecule in vacuum, in its lowest form found, whatever its form in a real solid, liquid or vapour. Molecules are chosen to fill series, and some have never been made.", "series": ["Exchange of Et in MEt3 with H2O, in the gas", "Exchange of X in BiX3 with H2O, in the gas"], "method": {"program": "The DFT code, in Gaussian basis sets, with all electrons and scalar relativity (X2C).", "structures": "Shapes, conformers and spins were searched with the learned potential OrbMol-v2. The lowest few of each spin were then relaxed in PBE0-D3(BJ), which also gave the harmonic vibrations. That used x2c-TZVPPall on C and H, and the energies' basis on other atoms.", "energies": "Single points on those structures, each with a search for lower electronic states, in x2c-TZVPPall (quadruple zeta from K on) with added diffuse functions, and with no counterpoise correction. Open shells are unrestricted, and so is a singlet where that lowers it. Each species has the spin that is lowest in ωB97M-V, which is the main method. ωB97M(2) is a double hybrid.", "CCSD(T)": "On restricted Hartree–Fock orbitals, in x2c-TZVPPall, plus MP2's change on going to x2c-QZVPPall with added diffuse functions. Hf to Hg instead have cc-pwCVTZ-PP and cc-pwCVQZ-PP, with core potentials. The valence is correlated, with any shells just under it, and the rest is frozen. It isn't extrapolated to a complete basis.", "thermal_terms": "An ideal gas at 1 bar, of rigid rotors with PBE0-D3(BJ)'s unscaled harmonic vibrations. The entropy of modes under about 100 cm⁻¹ is damped by Grimme's formula. Only one conformer counts, so entropies and free energies of floppy molecules are rough. All the methods share these terms, and the spin–orbit shift.", "charges_and_bond_orders": "Intrinsic charges and spin populations come from the DFT code's own form of intrinsic atomic orbitals, and bond orders are Wiberg–Mayer indices in similar orbitals.", "spin_orbit_coupling": "Its shift is that of self-consistent two-component PBE0, in a triple-zeta basis with spin–orbit core potentials on heavy atoms. A light degenerate radical has its first-order lowering instead, and a free F, Cl or Br atom has its hydride's shift plus that lowering (an atom's from the DFT code's built-in PBE atom)."}, "check_against_measurements": "This reaction counts as unchecked, as the check had too few cases like it. On 30 measured exchange enthalpies (nearly all the mean, per ligand, of replacing all of a centre's halides, methyls or hydrides with HF or water), ωB97M-V is off by a mean of 5 kJ/mol (11%), and passes the marks that were set beforehand.", "check_of_the_search": "Of 139 random reactions that were searched again, with 2.5 times the effort and other random starts, 0 of 263 species and 2 of 32 saddles came out over 4 kJ/mol lower. The largest fall in a barrier was 41 kJ/mol (13%). The reaction enthalpies moved by a mean of 0.1 kJ/mol (0.04%). That leaves out 1 whose repeat hadn't ended.", "products_less_reactants": {"enthalpy_at_298_K_kJ_per_mol": {"ωB97M-V": -35.9, "PBE0-D3(BJ)": -30.9, "r²SCAN-D4": -43.2, "ωB97M(2)": -36.8, "CCSD(T)": -29.8}, "agreement": "The 5 values agree on its sign. They span 13 kJ/mol, or 37% of ωB97M-V's.", "its_parts_kJ_per_mol": {"ωB97M-V electronic energy": -38.0, "spin–orbit shift": 1.3, "PBE0-D3(BJ) zero-point energy": 3.2, "heating to 298 K": -2.4}, "PBE0-D3(BJ)_entropy_at_298_K_J_per_mol_K": 17, "ωB97M-V_Gibbs_energy_at_1_bar_kJ_per_mol": {"298 K": -41, "500 K": -45, "700 K": -49}, "D3(BJ)_dispersion's_part_of_PBE0's_value_kJ_per_mol": 8.4}, "barrier": {"path": "One step, in the reactant's spin, in which one molecule of the co-reactant binds to the centre, and passes a hydrogen to the leaving ligand's donor atom. No other mechanism was searched, and one may be faster. Any complex of the two reactants isn't calculated here. Where a Lewis acid meets a base such as NH3 or H2O, the barrier from their complex can be higher by 100 kJ/mol or more.", "search": "It's the lowest found in 32 tries with the learned potential OrbMol-v2, refined in PBE0-D3(BJ). Only the potential's own saddle, which lies close by, was followed downhill to both sides.", "check_against_measurements": "This kind of step is unchecked, as the check had no such case. A check on 9 measured activation energies (of β-hydride elimination from alkyls of B, Al and Ga, and of the decay of SiH4, Si2H6 and GeH4) missed its marks, as only 5 gave a saddle in PBE0. With ωB97M-V added for such saddles, 9 of the same cases give one, and ωB97M-V is off by a mean of 10 kJ/mol (6.3%), and most on Si2H6, whose saddle lies under its products. Its changes between like molecules are 83% off, and too few are clear for a verdict.", "from_the_separate_reactants_to_the_saddle_without_tunnelling": {"enthalpy_at_298_K_kJ_per_mol": {"ωB97M-V": 159.8, "PBE0-D3(BJ)": 149.4, "r²SCAN-D4": 135.3, "ωB97M(2)": 164.0, "CCSD(T)": 169.1}, "agreement": "The 5 values agree on its sign. They span 34 kJ/mol, or 21% of ωB97M-V's.", "its_parts_kJ_per_mol": {"ωB97M-V electronic energy": 173.3, "spin–orbit shift": -2.4, "PBE0-D3(BJ) zero-point energy": -7.3, "heating to 298 K": -3.8}, "PBE0-D3(BJ)_entropy_at_298_K_J_per_mol_K": -139, "ωB97M-V_Gibbs_energy_at_1_bar_kJ_per_mol": {"298 K": 201, "500 K": 230, "700 K": 258}, "D3(BJ)_dispersion's_part_of_PBE0's_value_kJ_per_mol": -6.6}, "saddle_in_PBE0-D3(BJ)": {"imaginary_wavenumber_cm⁻¹": 1454, "breaking": [{"bond": "O–H", "length_Å": 1.287, "order": 0.34}, {"bond": "Bi–C", "length_Å": 2.711, "order": 0.31}], "forming": [{"bond": "C–H", "length_Å": 1.335, "order": 0.47}, {"bond": "Bi–O", "length_Å": 2.425, "order": 0.34}], "moving_hydrogen's_intrinsic_charge_e": 0.27, "centre's_intrinsic_charge_e": 0.93, "atoms_Å": "Bi 0.000 0.000 0.000; C -1.794 -0.990 2.422; C -1.030 0.239 1.978; H -2.232 -0.847 3.415; H -2.614 -1.228 1.741; H -1.130 -1.853 2.469; H -1.664 1.123 1.885; H -0.218 0.482 2.667; C -1.062 2.845 -0.606; C 0.258 2.274 -0.117; H -1.022 3.934 -0.708; H -1.885 2.626 0.081; H -1.343 2.448 -1.586; H 0.528 2.660 0.866; H 1.070 2.496 -0.810; C 2.891 0.986 1.915; C 2.629 0.266 0.604; H 2.975 0.272 2.737; H 3.814 1.573 1.889; H 2.083 1.675 2.170; H 3.463 -0.401 0.349; H 2.564 0.962 -0.233; O 1.102 -1.758 1.255; H 1.879 -0.802 0.882; H 1.257 -2.570 0.766"}}, "rates": {"method": "Transition-state theory for this one path, with no tunnelling or recrossing, for a free precursor molecule in 100 Pa of the co-reactant. It's capped where the step or its reverse would outrun the collisions of hard spheres 5 Å across. Where the two bind by over about 90 kJ/mol, most of the precursor can be held as their complex, and reacts more slowly than this. It's the forward rate alone, in the high-pressure limit, so a small molecule at a reactor's pressure can be far slower, and a surface far faster. The rates aren't checked against measurements, and an error of 10 kJ/mol changes one 8-fold at 300 °C. The methods share their entropies, whose error can be tenfold too, and isn't in the spread.", "200 °C": {"log10_of_the_rate_per_s": {"ωB97M-V": -15.0, "PBE0-D3(BJ)": -13.8, "r²SCAN-D4": -12.3, "ωB97M(2)": -15.5, "CCSD(T)": -16.0}, "spread_across_methods_in_powers_of_ten": 3.7, "in_ωB97M-V": {"set_by": "the saddle", "ΔH_kJ_per_mol": 161, "log10_of_the_prefactor_of_exp(−ΔH/RT)_per_s": 2.7}}, "300 °C": {"log10_of_the_rate_per_s": {"ωB97M-V": -11.8, "PBE0-D3(BJ)": -10.9, "r²SCAN-D4": -9.6, "ωB97M(2)": -12.2, "CCSD(T)": -12.7}, "spread_across_methods_in_powers_of_ten": 3.1, "in_ωB97M-V": {"set_by": "the saddle", "ΔH_kJ_per_mol": 161, "log10_of_the_prefactor_of_exp(−ΔH/RT)_per_s": 2.9}}, "400 °C": {"log10_of_the_rate_per_s": {"ωB97M-V": -9.6, "PBE0-D3(BJ)": -8.8, "r²SCAN-D4": -7.7, "ωB97M(2)": -9.9, "CCSD(T)": -10.3}, "spread_across_methods_in_powers_of_ten": 2.6, "in_ωB97M-V": {"set_by": "the saddle", "ΔH_kJ_per_mol": 163, "log10_of_the_prefactor_of_exp(−ΔH/RT)_per_s": 3.0}}}, "species": [{"species": "BiEt3", "name": "triethylbismuth", "formula": "C6H15Bi", "spin": "singlet", "starts_relaxed": {"by the learned potential": 32, "by DFT, until clearly higher": 3}, "in_PBE0-D3(BJ)": {"bonds_to_the_centre": [{"ligand": "Et", "count": 3, "distances_Å": {"Bi–C": 2.264}, "bond_order": 0.93, "relaxed_force_constant_N_per_m": 172, "ligand's_intrinsic_charge_e": -0.22}], "angles_degrees": {"C–Bi–C": [94]}, "centre's_charge_e": {"intrinsic": 0.65, "Bader": 0.89}, "dipole_moment_D": 0.21, "highest_filled_level_eV": -6.27, "orbital_gap_eV": 6.09, "zero_point_energy_kJ_per_mol": 510.7, "entropy_at_298_K_J_per_mol_K": 449, "strongest_harmonic_infrared_bands_[cm⁻¹,km/mol]": [[1185, 32], [3029, 149], [3064, 33], [3091, 85], [3126, 81]], "atoms_Å": "Bi 0.000 0.000 0.000; C -1.010 -0.824 2.888; C -1.210 0.300 1.890; H -1.612 -0.678 3.790; H -1.291 -1.793 2.467; H 0.033 -0.900 3.205; H -2.253 0.377 1.577; H -0.917 1.266 2.303; C 1.109 2.571 -1.483; C -0.028 2.195 -0.553; H 1.075 3.630 -1.758; H 1.080 1.996 -2.411; H 2.083 2.390 -1.021; H -1.000 2.382 -1.013; H 0.009 2.756 0.382; C 2.143 1.290 2.032; C 1.999 0.132 1.068; H 1.399 1.248 2.830; H 3.128 1.294 2.510; H 2.026 2.252 1.529; H 2.122 -0.829 1.572; H 2.749 0.173 0.275"}}, {"species": "H2O", "name": "water", "formula": "H2O", "smiles": "O", "spin": "singlet"}, {"species": "BiEt2(OH)", "name": "diethyl(hydroxo)bismuth", "formula": "C4H11BiO", "spin": "singlet", "starts_relaxed": {"by the learned potential": 32, "by DFT, until clearly higher": 3}, "in_PBE0-D3(BJ)": {"bonds_to_the_centre": [{"ligand": "Et", "count": 2, "distances_Å": {"Bi–C": 2.256}, "bond_order": 0.92, "relaxed_force_constant_N_per_m": 168, "ligand's_intrinsic_charge_e": -0.21}, {"ligand": "OH", "count": 1, "distances_Å": {"Bi–O": 2.09}, "bond_order": 0.75, "relaxed_force_constant_N_per_m": 256, "ligand's_intrinsic_charge_e": -0.5}], "angles_degrees": {"C–Bi–C": [94], "C–Bi–O": [92]}, "centre's_charge_e": {"intrinsic": 0.93, "Bader": 1.17}, "dipole_moment_D": 1.98, "highest_filled_level_eV": -6.58, "orbital_gap_eV": 5.72, "zero_point_energy_kJ_per_mol": 374.5, "entropy_at_298_K_J_per_mol_K": 426, "strongest_harmonic_infrared_bands_[cm⁻¹,km/mol]": [[536, 77], [865, 64], [3033, 86], [3132, 37], [3907, 66]], "atoms_Å": "Bi 0.000 0.000 0.000; C -1.400 0.990 2.674; C -1.225 1.436 1.237; H -1.792 -0.027 2.725; H -0.454 1.006 3.219; H -2.094 1.644 3.211; H -0.741 2.413 1.160; H -2.183 1.507 0.719; C 2.318 1.188 1.805; C 1.648 -0.144 1.524; H 3.117 1.087 2.545; H 2.771 1.617 0.907; H 1.610 1.922 2.195; H 1.169 -0.565 2.409; H 2.356 -0.883 1.146; O -0.974 -1.663 0.808; H -1.281 -2.235 0.103"}}, {"species": "C2H6", "name": "ethane", "formula": "C2H6", "smiles": "CC", "spin": "singlet"}], "run_times": ["search over shapes, conformers and spins, with the learned potential OrbMol-v2, 4 runs (3 to 22 atoms): 12 to 108 s each on 4 vCPUs (AMD EPYC, Intel Xeon).", "PBE0-D3(BJ) relaxations and vibrations, in the DFT code, 2 runs (17 to 22 atoms): 355 to 423 s each on 8 vCPUs (AMD EPYC).", "single points in four functionals, with PBE0's charges and bond orders, in the DFT code, 2 runs (17 to 22 atoms): 136 to 180 s each on 8 vCPUs (AMD EPYC).", "PBE0-D3(BJ) relaxations and vibrations, in the DFT code, 2 runs (3 to 8 atoms): 7 to 12 s each on 4 vCPUs (AMD EPYC).", "single points in four functionals, with PBE0's charges and bond orders, in the DFT code, 2 runs (3 to 8 atoms): 13 to 19 s each on 4 vCPUs (AMD EPYC).", "PBE0 single points without and with spin–orbit coupling, in the DFT code, 3 runs (17 to 25 atoms): 12 to 27 s each on 8 vCPUs (AMD EPYC, Intel Xeon).", "CCSD(T) in a triple-zeta basis, and MP2 in a quadruple-zeta one, in the DFT code (22 atoms): 296 s on 32 vCPUs (Intel Xeon).", "PBE0 single points without and with spin–orbit coupling, in the DFT code, 2 runs (3 to 8 atoms): 3 to 5 s each on 4 vCPUs (AMD EPYC).", "CCSD(T) in a triple-zeta basis, and MP2 in a quadruple-zeta one, in the DFT code, 2 runs (3 to 8 atoms): 3 to 8 s each on 4 vCPUs (AMD EPYC).", "CCSD(T) in a triple-zeta basis, and MP2 in a quadruple-zeta one, in the DFT code (17 atoms): 218 s on 16 vCPUs (Intel Xeon).", "search for the saddle point, with the learned potential OrbMol-v2 (25 atoms): 748 s on 4 vCPUs (AMD EPYC).", "PBE0-D3(BJ) saddle search and vibrations, in the DFT code (25 atoms): 315 s on 16 vCPUs (Intel Xeon).", "single points in four functionals, with PBE0's charges and bond orders, in the DFT code (25 atoms): 158 s on 16 vCPUs (AMD EPYC).", "CCSD(T) in a triple-zeta basis, and MP2 in a quadruple-zeta one, in the DFT code (25 atoms): 27 s on one H200."]}